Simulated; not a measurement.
{"formula": "WPt12Al3", "space_group": "P4/mmm", "property": "electric field gradients and quadrupole couplings", "method": {"name": "r²SCAN", "program": "our DFT code", "known_error": "In our tests on 74 crystals, none a known magnet or with a U, 83 quadrupole couplings lay typically 10% from the measured ones, but small ones can be far off, and in four salts with nearly degenerate d orbitals Fe's Mössbauer splittings were mostly 1.6 to 3 times too large."}, "notes": ["The gradients are for atoms at rest. Vzz is the tensor's principal value of largest size. A coupling is the size of eQVzz/h, for the isotope's tabulated quadrupole moment Q (Stone, IAEA, INDC(NDS)-0833, 2021). A site's number counts its element's sites in the structure's order. The gradients are calculated with harder PAW data than usual, which can change the gradients at elements other than Pt by about a tenth.", "Spin–orbit coupling is left out, which can move the gradients at and beside W and Pt. In our tests it moved some heavy elements' by next to nothing, and Bi's in Bi₂Se₃ by over half.", "The gradients are those of the magnetic state, whose order, uneven filling of the orbitals or slight distortion can give a site a gradient or an asymmetry that the structure's symmetry forbids. Where it makes a site's atoms differ, the largest is given. An NQR line leaves out the hyperfine field of that order, which would split it."], "caution": "Some of these results are doubtful; see the notes after them.", "values": {"sites": {"W": {"Vzz_1e21_V_per_m2": 4.91, "asymmetry": 0.0}, "Al1": {"Vzz_1e21_V_per_m2": 0.02}, "Al2": {"Vzz_1e21_V_per_m2": 0.22, "asymmetry": 0.0, "isotope": "27Al", "quadrupole_coupling_size_MHz": 0.792, "highest_NQR_line_MHz": 0.237}}}, "structure": {"cell": {"a": 3.906, "c": 15.633}, "sites": [["W", "1a", 0, 0, 0], ["Pt", "1c", 0.5, 0.5, 0], ["Pt", "1d", 0.5, 0.5, 0.5], ["Pt", "2h", 0.5, 0.5, 0.2495], ["Pt", "4i", 0, 0.5, 0.1234], ["Pt", "4i", 0, 0.5, 0.376], ["Al", "1b", 0, 0, 0.5], ["Al", "2g", 0, 0, 0.2603]], "relaxed_in": "r²SCAN", "starting_structure": "a calculated one from the Alexandria database"}, "ground_state": {"method": "r²SCAN", "program": "our DFT code", "energy_above_hull_meV_per_atom": 19, "magnetic_order": "antiferromagnetic", "kind_of_order_is_decided_in_this_method": false}, "notes_on_the_results": {"notes": ["At Pt1, a coarser mesh of k-points changes the gradient by 15%.", "By Löwdin's projections, Pt3's d orbitals hold 9.01 electrons, and dxy + dx²−y² − (dxz + dyz)/2 − dz² is +0.04, with z along the axis of Vzz; Pt4's d orbitals hold 8.94 electrons, and dxy + dx²−y² − (dxz + dyz)/2 − dz² is −0.03, with z along the axis of Vzz; Pt5's d orbitals hold 8.99 electrons, and dxy + dx²−y² − (dxz + dyz)/2 − dz² is +0.05, with z along the axis of Vzz. These counts move charge from anions to cations, so they compare only between sites with like neighbours, and to about 0.03 electron. A positive imbalance makes Vzz more positive, but uneven p orbitals, which aren't counted, often outweigh it.", "The gradient at Pt1, Pt2, Pt3, Pt4 and Pt5 is what is left of large parts that cancel. In our repeats of gradients over 0.3 × 10²¹ V/m² that passed our other checks, our DFT code's and VASP's sizes differed by over a quarter at 3 of 36 sites of Pd and 12 of 55 of Pt.", "At W, Al1 and Al2, a coarser mesh of k-points may change the gradient by up to a quarter, or by 0.04 × 10²¹ V/m² where it is small.", "At Al1 the asymmetry comes out as 0.00, and 27Al's coupling and highest NQR line as 0.058 and 0.018 MHz. Only Vzz is given as a value, and it shows only that the gradient is near zero, since in a metal so small a one may be mostly the k-mesh's noise.", "The remaining notes are on the crystal's structure and ground state.", "The magnetic order is undecided, since the lowest states are too close to rank with confidence. Only some starts reach its moments, and DFT often gives such a metal moments that the real one lacks, so this one's may not be real."]}, "run_times": {"this_property": ["Our DFT code, r²SCAN single point with electric field gradients, 2 runs (32 atoms, spin-polarised, 800 eV cutoff): 7.0 min (128 k-points) and 15 min (200 k-points) on 16 vCPUs (Intel Xeon).", "Our DFT code, r²SCAN single point (32 atoms, 576 k-points, spin-polarised): 4.1 min on 16 vCPUs (AMD EPYC).", "Together these used 6.8 vCPU-hours."]}}